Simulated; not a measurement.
{"formula": "K3AgMn2Br8", "space_group": "P-3m1", "property": "relaxed structure and formation energy", "method": {"name": "r²SCAN+U+rVV10 (U = 1.7 eV on Mn)", "program": "dft", "known_error": "On oxides and halides with a U in our tests, it missed measured formation enthalpies by 0.03 eV per atom and volumes by 2% on average. Its competing phases and elements may have used any of our builds. Put on one zero, their energies agreed within 0.13 meV per atom in nine of ten, but about one magnetic run in fifty ended in another state."}, "notes": ["A learned potential took the relaxation's first steps, and DFT finished it. No distortion of lower symmetry was looked for, except any that an order of spins or orbitals brings, so the crystal may be unstable against one.", "The hull is built from a list of measured and predicted phases of these elements, in the same method. Most of those were relaxed by a learned potential and then loosely by DFT, which in a few left the potential's cell as it was.", "The energies of the metals with a U, and of O₂, F₂ and Cl₂, each have a shift that is fitted to measured formation enthalpies.", "A label such as K1 counts that element's sites, in the structure's order.", "The formation energy is relative to bcc K, fcc Ag, Mn's fitted energy and solid Br₂.", "Our list of phases has no other structure of this formula, so none was compared.", "Its gap is called direct or indirect in the zone of the magnetic cell, which is twice as large as the crystal's primitive cell and folds its bands.", "In our tests on five chlorides and bromides, the gap in r²SCAN with a U was up to 1.5 eV too narrow.", "r²SCAN+U+rVV10 can choose the wrong magnetic order, or give one to a crystal that really has none."], "values": {"formation_energy_eV_per_atom": -1.374, "energy_above_hull_meV_per_atom": 94, "band_gap_eV": 2.95, "gap_is_direct": false, "least_direct_gap_eV": 2.98, "density_g_per_cm3": 3.47, "volume_Å3_per_atom": 33.27, "magnetic_order": "antiferromagnetic", "kind_of_order_is_decided_in_this_method": true, "net_moment_μB_per_formula_unit": 0.0, "dimensions_of_bonding": 3, "is_polar": false, "nearest_neighbours_Å": {"Mn–Br": 2.43, "Ag–Br": 2.8, "K–Br": 3.1}, "neighbours": {"K1": "6 Br at 3.58 Å", "K2": "10 Br (1 at 3.10, 3 at 3.46 and 6 at 3.91 Å) and 1 Mn at 3.79 Å", "Ag": "6 Br at 2.80 Å [AgBr₆ octahedron, angles 83 to 97°]", "Mn": "4 Br (1 at 2.43 and 3 at 2.51 Å) [MnBr₄ tetrahedron, angles 101 to 117°]", "Br1": "1 Mn at 2.43 Å and 1 K at 3.10 Å", "Br2": "1 Mn at 2.51 Å, 1 Ag at 2.80 Å (Mn–Br–Ag 167°) and 4 K (1 at 3.46, 1 at 3.58 and 2 at 3.91 Å)"}, "lowest_mixture_of_other_formulas": [{"formula": "KMnBr3", "space_group": "Pnma", "share_of_atoms": 0.595, "formation_energy_eV_per_atom": -1.572, "structure_is_from": "the Materials Project"}, {"formula": "K4MnBr6", "space_group": "R-3c", "share_of_atoms": 0.262, "formation_energy_eV_per_atom": -1.795, "structure_is_from": "the Materials Project"}, {"formula": "AgBr", "space_group": "Fm-3m", "share_of_atoms": 0.143, "formation_energy_eV_per_atom": -0.436, "structure_is_from": "the Materials Project"}], "energy_above_that_mixture_meV_per_atom": 94}, "structure": {"cell": {"a": 7.597, "c": 9.321}, "sites": [["K", "1a", 0, 0, 0], ["K", "2d", "1/3", "2/3", 0.409], ["Ag", "1b", 0, 0, 0.5], ["Mn", "2d", "1/3", "2/3", 0.8154], ["Br", "2d", "1/3", "2/3", 0.076], ["Br", "6i", 0.1635, 0.8365, 0.6925]], "relaxed_in": "r²SCAN+U+rVV10 (U = 1.7 eV on Mn)", "before_relaxation": {"source": "a calculated one from the Alexandria database", "space_group": "P-3m1", "cell": {"a": 7.8, "c": 9.429}, "sites": [["K", "1a", 0, 0, 0], ["K", "2d", "1/3", "2/3", 0.3973], ["Ag", "1b", 0, 0, 0.5], ["Mn", "2d", "1/3", "2/3", 0.8043], ["Br", "2d", "1/3", "2/3", 0.061], ["Br", "6i", 0.1653, 0.8347, 0.6905]]}}, "notes_on_the_results": {"notes": ["Through its 6 Br, Ag shares corners with 6 Mn. Through its 4 Br, Mn shares corners with 3 Ag. That count leaves out K.", "Occupations of the d shells' natural orbitals, out of 1 for each spin, with U = 1.7 eV on Mn: Mn, majority 1.00 × 2, 0.99 × 3 and minority 0.08 × 3, 0.04 × 2."]}, "run_times": {"relaxation_and_ground_state": ["The learned potential PET-OMat, first guess at the structure, which DFT may not use (14 atoms): 8 s on 4 vCPUs (Intel Xeon).", "r²SCAN+U+rVV10 single point, 7 runs (spin-polarised): from 16 s (14 atoms, 18 k-points, light settings) to 40 s (28 atoms, 9 k-points, light settings) on 4 vCPUs (Intel Xeon), summing to 3.0 min.", "r²SCAN+U+rVV10 single point, 8 runs (spin-polarised): from 6 s (14 atoms, 100 k-points) to 95 s (28 atoms, 72 k-points) on 16 vCPUs, summing to 4.1 min.", "r²SCAN+U+rVV10 relaxation (14 atoms, 18 k-points, spin-polarised, 6 steps): 21 s on 16 vCPUs (Intel Xeon).", "r²SCAN+U+rVV10 single point with band energies, 3 runs (28 atoms, 72 k-points, spin-polarised): from 57 s (bands at 10 k-points) to 1.9 min (bands at 58 k-points) on 16 vCPUs (Intel Xeon), summing to 4.2 min.", "Together these used 2.5 vCPU-hours."]}}